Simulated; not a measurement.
{"formula": "Ba5SrO6", "space_group": "C2/m", "property": "point defect", "of": {"defect": "O vacancy", "site": ["O", "8j", 0.2415, 0.3398, 0.7439]}, "method": {"name": "r²SCAN supercell at one k-point, searched from several starting structures in PBEsol, corrected for its size, and set against HSE06's band edges", "program": "VASP 6.6.1, with our DFT code for the band edges and the permittivity, and pydefect 0.10.1 for the correction", "known_error": "Seven anion vacancies' levels were 0.6 eV from measured ones on average; formation energies were 0.5 eV off for Schottky and Frenkel pairs, nearly all in halides, and a like calculation of neutral oxygen vacancies was 0.8 eV off."}, "notes": ["The remaining notes are on the crystal's structure and ground state.", "The gap in r²SCAN is typically 20 to 30% too narrow, by our tests."], "caution": "Some of these results are doubtful; see the notes after them.", "values": {"host_band_gap_eV": 3.48, "stable_charges": [2, 1, 0], "further_charges_may_be_stable": true, "transition_levels": [{"charges": "+2/+1", "above_valence_band_eV": 2.49, "below_conduction_band_eV": 0.99}, {"charges": "+1/0", "above_valence_band_eV": null, "below_conduction_band_eV": null}], "formation_energy_with_fermi_level_at_valence_band_top_eV": {"+2": -5.11, "+1": -2.62, "0": null}, "formation_energy_with_fermi_level_in_mid_gap_eV": -1.63, "growth_for_these_energies": {"favours_the_defect": "most", "chemical_potentials_from_elements_at_0_K_eV": {"O": -5.46}, "in_equilibrium_with": ["the phases into which the crystal would decompose, in its place", "solid BaO from the Materials Project", "solid Ba₂O from our own calculations"]}, "opposite_growth": {"chemical_potentials_from_elements_at_0_K_eV": {"O": -1.1}, "in_equilibrium_with": ["the phases into which the crystal would decompose, in its place", "O₂ gas at 1000 K and 1 bar"], "adds_to_formation_energy_eV": 4.36}, "unpaired_electrons": {"+2": 0, "+1": 1}, "capture_of_a_carrier": {"charge_before": 1, "captures": "hole", "zero_phonon_line_eV": 2.49, "relaxation_energy_eV": 0.7, "mean_phonon_energy_meV": 39, "huang_rhys_factor": 18.0, "classical_barrier_to_nonradiative_capture_eV": 1.14, "emission_peak_if_radiative_eV": 1.79, "emission_width_at_300_K_eV": 0.49}}, "structure": {"cell": {"a": 6.717, "b": 11.636, "c": 6.706, "beta": 109.49}, "sites": [["Ba", "2a", 0, 0, 0], ["Ba", "4g", 0, 0.3355, 0], ["Ba", "4h", 0, 0.1672, 0.5], ["Sr", "2d", 0, 0.5, 0.5], ["O", "4i", 0.2611, 0, 0.7452], ["O", "8j", 0.2415, 0.3398, 0.7439]], "relaxed_in": "r²SCAN", "starting_structure": "a calculated one from the Alexandria database"}, "ground_state": {"method": "r²SCAN", "program": "our DFT code", "energy_above_hull_meV_per_atom": 13, "magnetic_order": "none"}, "notes_on_the_results": {"notes": ["Charges from +2 to 0 were calculated, in a supercell of 48 atoms whose images lie 10.3 Å apart. There, at one mean-value k-point, away from Γ, VASP relaxed six defect structures with PBEsol, and then, with r²SCAN, the best at each charge that the defect held. A relaxation stops, often at its first step in the second functional, once it is predicted to gain under 4 meV more in the first or 8 meV in the second, and that gain is counted. One that runs out of steps may have up to 50 meV left. The size correction (after Kumagai and Oba) uses a static permittivity of 47 to 50 by axis. Of two sites it is on the one that is lowest at a charge of +2, by 0.11 eV in PBEsol. Its other charges were started only there, and on another site its levels may differ.", "Aligned by the mean electrostatic potential, HSE06's valence-band top lies 0.73 eV below r²SCAN's, and its conduction-band bottom 0.30 eV above r²SCAN's, whose gap is 2.45 eV with the supercell's settings. Unless it is said below, a deep level stays put while those edges move, so its depth changes by that edge's shift.", "The level (+1/0) isn't given: a further electron may well be held like the one before it, but this method can't show how deeply. It isn't known whether the defect can turn negative.", "At a charge of +2, its nearest Sr (at first 2.65 Å away) moves about 0.25 Å outwards, and its 5 nearest Ba (at first 2.73 to 2.85 Å away) move about 0.15 Å outwards. At a charge of +1, with one unpaired electron and 73% of the atoms' spin on five Ba and one Sr, its nearest Sr (at first 2.65 Å away) moves about 0.15 Å outwards, and its 5 nearest Ba (at first 2.73 to 2.85 Å away) move about 0.1 Å outwards.", "These energies put the crystal 13 meV per atom above its competing phases of other formulas, which is within the functional's error, so it is taken as level with them, which narrows the chemical potentials' range or fixes them.", "At a charge of +1 the defect can capture a hole from the valence-band top, which frees 2.49 eV. The atoms then move, by 1.9 amu^½ Å in mass-weighted distance, and give 0.70 eV to phonons, so the emission peaks at 1.79 eV. Of that relaxation, 0.41 eV is the correction for the cell's size, mostly for the ions' polarisation beyond it. The motion and its forces are only those within the cell. By the forces that set off that motion, the phonons' mean energy is 39 meV, and so the Huang–Rhys factor is 18. That makes the band 0.39 eV wide at half its height in the cold, and 0.49 eV at 300 K. The two states' parabolas cross 1.1 eV up, which is the classical barrier to capture without light. Any error in HSE06's gap passes into these energies. Stiff modes rule the phonons' mean energy, so the Huang–Rhys factor is a lower bound. The hole is taken from its band's edge, though by this method it first traps itself in this crystal, by 0.25 eV, which would lower the zero-phonon line by as much. In our tests in GaN, this method's emission peaks were 0.15 to 0.9 eV too low.", "These further numbers aren't settled. By r²SCAN's own states, at +2, +1 and 0, (+1/0) lies 0.88 eV inside the conduction band. A carrier in a wide orbital is counted from its band edge there, and moves with it from r²SCAN to HSE06. The energy of so spread an electron depends on the cell. At its one k-point, the perfect crystal's lowest empty level lies 0.47 eV above the conduction-band bottom.", "These numbers aren't settled, and are only for information. With the Fermi level at the valence-band top, the formation energy came out at 0.85 eV or less at a charge of 0. A bound isn't a run's energy, but that of the next charge with a weakly bound carrier added.", "O₂ is taken as no richer than at 1000 K and 1 bar, and all else is at 0 K. With the Fermi level less than 2.62 eV above the valence-band top its energy is below zero, so it would form until it had pushed the Fermi level back.", "HSE06 often makes so wide a gap too narrow, by a few tenths of an eV or, in the widest, by over 2 eV, so levels may lie further from one edge or both than is given, and one just inside the true gap may be missed. The edges' error also passes into the formation energies of charged states, and of those with a shallow or localised carrier."]}, "run_times": {"this_property": ["Our DFT code, r²SCAN single point (12 atoms, 36 k-points): 8 s on 4 vCPUs (Intel Xeon 6975P-C).", "Our DFT code, HSE06 single point with band energies (12 atoms, 36 k-points, bands at 1 k-point): 40 s on 16 vCPUs (AMD EPYC).", "Our DFT code, r²SCAN single point with band energies (12 atoms, 100 k-points, bands at 4 k-points): 15 s on 4 vCPUs (Intel Xeon Platinum 8124M).", "Our DFT code, r²SCAN DFPT Γ-point phonons, permittivity and Born charges with their ground state (12 atoms, 4×4×4 k-mesh, further k-points of its own for the field's response): 95 s on 4 vCPUs (Intel Xeon 6975P-C).", "pydefect, finite-size charge corrections, 8 runs: 2 s each on 4 vCPUs (AMD EPYC), summing to 16 s.", "Its runs, timed or not, include those on the perfect crystal, and any on an element, but not those behind its hull of competing phases."]}}